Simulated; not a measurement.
{"formula": "ZnAl2GeN4", "space_group": "I-42m", "property": "point defect", "of": {"defect": "C on N's site"}, "method": {"name": "r²SCAN supercell at one k-point, searched from several starting structures in PBEsol, corrected for its size, and set against HSE06's band edges", "program": "VASP 6.6.1, with our DFT code for the band edges and the permittivity, and pydefect 0.10.1 for the correction", "known_error": "Twenty-four acceptors' levels were 0.26 eV from measured ones on average, and mostly too deep; formation energies were 0.5 eV off for Schottky and Frenkel pairs, nearly all in halides, and a like calculation of neutral oxygen vacancies was 0.8 eV off."}, "notes": ["Charges from +3 to −1 were calculated, in a supercell of 80 atoms whose images lie 9.8 Å apart. There, at one mean-value k-point, away from Γ, VASP relaxed 17 defect structures with PBEsol, and then, with r²SCAN, the best at each charge that the defect held. A relaxation stops, often at its first step in the second functional, once it is predicted to gain under 4 meV more in the first or 8 meV in the second, and that gain is counted. One that runs out of steps may have up to 50 meV left. The size correction (after Kumagai and Oba) uses a static permittivity of 8.8 to 9.0 by axis.", "The remaining notes are on the crystal's structure and ground state.", "The gap in r²SCAN is typically 20 to 30% too narrow, by our tests."], "caution": "Some of these results are doubtful; see the notes after them.", "values": {"host_band_gap_eV": 4.23, "stable_charges": [2, 1, 0, -1], "transition_levels": [{"charges": "+2/+1", "above_valence_band_eV": 0.06, "below_conduction_band_eV": 4.17}, {"charges": "+1/0", "above_valence_band_eV": 0.63, "below_conduction_band_eV": 3.6}, {"charges": "0/-1", "above_valence_band_eV": 1.9, "below_conduction_band_eV": 2.33}], "formation_energy_with_fermi_level_at_valence_band_top_eV": {"+3": 2.73, "+2": 2.65, "+1": 2.71, "0": 3.34, "-1": 5.24}, "formation_energy_with_fermi_level_in_mid_gap_eV": 3.12, "growth_for_these_energies": {"chemical_potentials_from_elements_at_0_K_eV": {"C": 0.0, "N": -0.67}, "in_equilibrium_with": ["the phases into which the crystal would decompose, in its place", "elemental C", "elemental Ge", "elemental Zn", "solid ZnGeN₂ from the Materials Project"]}, "unpaired_electrons": {"+2": 1, "+1": 2, "0": 1, "-1": 0}, "capture_of_a_carrier": {"charge_before": 0, "captures": "electron", "zero_phonon_line_eV": 2.33, "relaxation_energy_eV": 0.53, "mean_phonon_energy_meV": 71, "huang_rhys_factor": 7.4, "classical_barrier_to_nonradiative_capture_eV": 1.55, "emission_peak_if_radiative_eV": 1.81, "emission_width_at_300_K_eV": 0.48}}, "structure": {"cell": {"a": 4.462, "c": 8.725}, "sites": [["Zn", "2a", 0, 0, 0], ["Al", "4d", 0, 0.5, 0.25], ["Ge", "2b", 0, 0, 0.5], ["N", "8i", 0.2334, 0.2334, 0.3693]], "relaxed_in": "r²SCAN", "starting_structure": "a calculated one from the Alexandria database"}, "ground_state": {"method": "r²SCAN", "program": "our DFT code", "energy_above_hull_meV_per_atom": 9, "magnetic_order": "none"}, "notes_on_the_results": {"notes": ["Aligned by the mean electrostatic potential, HSE06's valence-band top lies 0.66 eV below r²SCAN's, and its conduction-band bottom 0.15 eV above r²SCAN's, whose gap is 3.41 eV with the supercell's settings. Unless it is said below, a deep level stays put while those edges move, so its depth changes by that edge's shift.", "At a charge of −1, it has 1 Ge at 1.86 Å, 2 Al at 1.91 Å and 1 Zn at 1.97 Å, where N had 1 Ge at 1.86 Å, 2 Al at 1.89 Å and 1 Zn at 2.03 Å. At a charge of 0, with one unpaired electron and 46% of the atoms' spin on one C, it has 1 Ge at 1.89 Å, 2 Al at 1.95 Å and 1 Zn at 2.09 Å, where N had 1 Ge at 1.86 Å, 2 Al at 1.89 Å and 1 Zn at 2.03 Å. At a charge of +1, with two unpaired electrons and 39% of the atoms' spin on one C, it has 1 Ge at 1.93 Å, 2 Al at 1.99 to 2.04 Å and 1 Zn at 2.09 Å, where N had 1 Ge at 1.86 Å, 2 Al at 1.89 Å and 1 Zn at 2.03 Å. At a charge of +2, with one unpaired electron and 50% of the atoms' spin on one C, it has 1 N at 1.50 Å, 1 Ge at 1.88 Å and 1 Al at 2.08 Å, where N had 1 Ge at 1.86 Å, 2 Al at 1.89 Å and 1 Zn at 2.03 Å (of which 1 Zn is now 3.10 Å away and 1 Al is now 2.09 Å away), and lies 0.9 Å off the site.", "By these energies the crystal can't form from N₂ at 1000 K and 1 bar (−1.03 eV for N), so, of the growths that its competing phases allow, the one that needs the least of that gas is taken, whether or not it is the best. These energies put the crystal 9 meV per atom above its competing phases of other formulas, which is within the functional's error, so it is taken as level with them, which narrows the chemical potentials' range or fixes them.", "At a charge of 0 the defect can capture an electron from the conduction-band bottom, which frees 2.33 eV. The atoms then move, by 1.1 amu^½ Å in mass-weighted distance, and give 0.53 eV to phonons, so the emission peaks at 1.81 eV. Of that relaxation, 0.18 eV is the correction for the cell's size, mostly for the ions' polarisation beyond it. The motion and its forces are only those within the cell. By the forces that set off that motion, the phonons' mean energy is 71 meV, and so the Huang–Rhys factor is 7.4. That makes the band 0.45 eV wide at half its height in the cold, and 0.48 eV at 300 K. The two states' parabolas cross 1.6 eV up, which is the classical barrier to capture without light. Any error in HSE06's gap passes into these energies. Stiff modes rule the phonons' mean energy, so the Huang–Rhys factor is a lower bound. In our tests in GaN, this method's emission peaks were 0.15 to 0.9 eV too low.", "That near the valence-band top, and at so high a charge, (+2/+1) may not lie in the gap at all, given the error of the correction for the cell's size.", "At a charge of +3, where it isn't stable, the last carriers may be the band's own, which only so small a cell holds near the defect. The size correction reaches 1.8 eV, so the energy at a charge of +3 is less sure. The level (+2/+1) lies inside r²SCAN's own valence band, and would leave the gap if it moved with that edge to HSE06's. The level (+1/0) lies inside r²SCAN's own valence band, and would leave the gap if it moved with that edge to HSE06's. Each charge's spin was chosen at a k-point that splits degenerate levels, and in PBEsol unless another came close there, so a higher one may be the true one. Only the nearest neighbours are listed, so longer bonds may be left out. HSE06 often makes so wide a gap too narrow, by a few tenths of an eV or, in the widest, by over 2 eV, so levels may lie further from one edge or both than is given, and one just inside the true gap may be missed. The edges' error also passes into the formation energies of charged states, and of those with a shallow or localised carrier."]}, "run_times": {"this_property": ["Our DFT code, r²SCAN single point (8 atoms, 5×5×5 k-mesh): 6 s on 4 vCPUs (Intel Xeon Platinum 8259CL).", "Our DFT code, HSE06 single point (8 atoms, 75 k-points): 10 s on 16 vCPUs (AMD EPYC).", "Our DFT code, r²SCAN single point with band energies (8 atoms, 245 k-points, bands at 4 k-points): 5 s on 4 vCPUs (Intel Xeon 6975P-C).", "Our DFT code, r²SCAN DFPT Γ-point phonons, permittivity and Born charges with their ground state (8 atoms, 5×5×5 k-mesh, further k-points of its own for the field's response): 36 s on 4 vCPUs (Intel Xeon Platinum 8375C).", "pydefect, finite-size charge corrections, 26 runs: 2 to 3 s each on 4 vCPUs, summing to 60 s.", "Its runs, timed or not, include those on the perfect crystal, and any on an element, but not those behind its hull of competing phases."]}}